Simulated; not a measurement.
{"film": "amorphous In–Ga oxide (In:Ga = 3:1)", "defect": "one added H", "method": "Plane-wave PAW DFT in VASP 6.6.1, with the potentials In_d, Ga_d_GW, Zn, O and H, at 450 eV, in a periodic amorphous cell of about 72 metal atoms, made self-consistent at the one k-point (¼, ¼, ¼). Each run begins with a rough one in PBEsol, which in a charged cell gives a BRMIX warning, as it starts from neutral atoms. Every run is a single point at a structure that r²SCAN relaxed in our DFT code, in a cell that a learned potential had quenched. A defect's structure is a minimum from a search about one site. It needn't be the lowest there, nor its charge the stable one. The cell has one defect for about 100 O, and a uniform background cancels any charge. Its O are matched to the perfect film's by the least movement, which also names any vacant site, and a distance from the defect is from the nearest of that site and its H. r²SCAN and LAK are meta-GGAs, and HSE06 is a screened hybrid. A shift is a core electron's binding energy, as XPS sees it, less its element's mean in the perfect cell. An initial-state shift has no hole, and is that of the depth of r²SCAN's 1s level, for the metals too. A shift with the hole comes from the cost in total energy of taking an electron from one atom's O 1s, In 3d, Ga 2p or Zn 2p shell and out of the cell, while the valence electrons relax, without spin, and the atoms and the other core electrons are held. That cost less the 1s level's depth is set against its mean over eight O, or two atoms of that metal, drawn at random from the perfect cell, and the difference is added to the initial-state shift. A defect's cell is aligned with the perfect one on the levels of the half of the atoms that lie furthest from the defect. The atoms described are any hydroxyl's O, the nearest metal to any H on metal and, where electrons are trapped, the nearby metal or pair of metals whose spheres gain most s electrons in r²SCAN. Beside an H, those must also match the metals that hold the electrons in our DFT code. If that leaves no O or no metal, the most changed one is added, which is that within 4 Å whose 1s level the defect moves most, up or down. In, Ga and Zn count as bonded to O within 2.65, 2.35 and 2.5 Å, and to H within 2.45, 2.2 and 2.25, and H to O within 1.3.", "film's_making": "The film is modelled by 8 cubic, periodic and stoichiometric cells of 180 atoms, with no surface and no hydrogen of their own. A learned potential cooled each from a melt, at 10 K/ps from 1,900 to 700 K, at no pressure. r²SCAN relaxed the cells to zero pressure, though a cube keeps a shear stress of about 1 GPa, and aged them: it put a vacancy (neutral, and +2) or a proton at each O, or a hydride beside each metal atom, relaxed, undid that and relaxed again, and kept any form that was over 0.04 eV lower with no O–O or metal–metal bond. A wider search can still find lower ones. A sputtered or ALD film isn't made so, and its structure may differ.", "known_errors": "An initial-state shift can have the wrong sign beside a defect: in our first 450 or so defects, r²SCAN's hole added 0.4 to 1.0 eV at a hydroxyl, and took 0.3 to 1.0 eV from a metal with trapped electrons, 0.2 ± 0.1 from a hydride's metal and 0.1 ± 0.2 from an O beside a vacancy. Beside a charged defect that was alone, with no free carriers, the shifts would be roughly 0.2 eV higher for each positive charge and lower for each negative one, which can be 100% of them, and that isn't added. The few drawn atoms leave the zero of the shifts with a hole unsure by about 0.04 eV, or 8% of a shift of 0.5 eV. In five defects' cells, a cutoff of 600 eV or four k-points moved r²SCAN's shifts by at most 0.01 eV, or 2% of their mean size. Between gases, such shifts were within about 5% of those of PySCF with all electrons, though each metal had only two or three gases. No larger cell was tried, and no second code has repeated a film.", "lab_check": "Against hydroxyls' measured O 1s shifts in eight crystalline hydroxides and oxyhydroxides, r²SCAN's were 14% (0.16 eV) off on average, mostly too small, which passes our bar of 25%. LAK's and HSE06's were 12% off. In amorphous InGaZnO₄, ZnGa₂O₄ and ZnAl₂O₄, seven separations of O 1s from a metal's line, less the same in that metal's own oxide, were 92% (0.23 eV) off in r²SCAN, which misses that bar, though the sources themselves scatter by 0.1 to 0.3 eV. The shifts of metal–metal bonds in GaSe and InSe had the right sign and were 33% too small, but are too few for a test. No shift at a vacancy or a hydride was checked.", "series": "XPS shifts: added H atoms in amorphous In–Ga oxide (In:Ga = 3:1)", "cell": {"name": "cell 7, site 162", "atoms_with_no_defect": "In54 Ga18 O108", "side_Å": 13.26, "film's_density_g/cm³": 6.51}, "charge": "+1", "hydrogen_is": "a hydroxyl", "atoms_within_4_Å_of_the_defect_or_described_below,_by_their_numbers_in_this_cell,_xyz_in_Å": "H 180: 0.00 0.00 0.00; O 165: -0.83 0.39 -0.34; O 141: 1.37 -0.37 1.24; Ga 58: -2.28 -0.91 0.14; In 52: -0.21 1.08 -2.27; O 175: 1.80 1.27 -1.28; O 108: -1.09 -2.31 0.57; O 95: 1.22 -1.74 -1.54; Ga 57: 1.78 1.38 1.44; In 48: -0.12 -1.41 2.30; O 89: 0.74 2.73 0.78; Ga 66: 2.47 -0.39 -1.65; O 162: -2.26 -0.51 2.15; Ga 64: -1.07 2.92 0.63; O 125: -2.69 -1.49 -1.66; O 173: -1.65 2.94 -1.09; In 53: -0.24 -3.41 -1.01; In 39: 2.89 -1.87 0.98; O 130: -3.67 0.50 -0.14; O 77: -2.30 2.39 1.88; O 169: -0.27 -0.57 -3.84; O 76: 1.44 -2.96 2.17; O 139: -0.09 0.11 3.97; O 121: 3.88 -0.73 -0.55", "about_this_form": ["The film doesn't go back once this defect is undone, so its changes include a lasting rearrangement."], "atoms": [{"line": "O 1s of atom 165", "is": "a hydroxyl's O", "neighbours_(and_how_many_O_each_metal_has)": "Ga at 2.00 Å (6 O), In at 2.14 Å (6 O); H at 0.979 Å", "from_the_defect_Å": 0.98, "in_the_perfect_film": "Ga at 1.90 Å (4 O), Ga at 1.96 Å (6 O), In at 2.08 Å (5 O)", "moved_from_there_Å": 0.41, "initial-state_shift_in_r²SCAN_eV": 0.68, "of_which_the_change_from_the_perfect_film_eV": 0.83, "shift_with_the_hole_eV": {"r²SCAN": 1.36, "LAK": 1.51, "HSE06": 1.35}}, {"line": "Ga 2p of atom 64", "is": "the most changed metal within 4 Å", "neighbours": "O at 1.82, 1.83, 1.83 and 1.94 Å; nearest metal In at 3.06 Å", "from_the_defect_Å": 3.17, "in_the_perfect_film": "O at 1.82, 1.82, 1.86 and 1.90 Å; nearest metal Ga at 3.17 Å", "moved_from_there_Å": 0.55, "initial-state_shift_in_r²SCAN_eV": 0.06, "of_which_the_change_from_the_perfect_film_eV": 0.47, "shift_with_the_hole_eV": {"r²SCAN": 0.09, "LAK": 0.09, "HSE06": 0.09}}], "other_atoms_within_4_Å": {"columns": "the atom (and its neighbours), its distance from the defect in Å, its initial-state shift in r²SCAN, and the change in that from the perfect film, in eV", "rows": ["O 141 (In2Ga) 1.89 0.48 0.48", "Ga 58 (6 O) 2.46 -0.11 -0.13", "In 52 (6 O, was 5 O) 2.52 0.51 0.30", "O 175 (In2Ga, was InGa2) 2.55 -0.10 0.17", "O 108 (In2Ga) 2.62 -0.38 -0.07", "O 95 (InGa2, was In2Ga2) 2.62 -0.45 -0.60", "Ga 57 (4 O, was 5 O) 2.68 -0.02 0.33", "In 48 (6 O) 2.70 -0.27 -0.07", "O 89 (InGa2) 2.93 0.16 0.42", "Ga 66 (4 O) 3.00 -0.52 -0.14", "O 162 (In3Ga) 3.16 -0.04 -0.02", "O 125 (In2Ga, was In3Ga) 3.50 -0.67 -0.66", "O 173 (In3Ga, was In2Ga) 3.54 0.35 0.67", "In 53 (5 O) 3.56 -0.01 -0.19", "In 39 (5 O) 3.58 0.16 0.20", "O 130 (In3Ga) 3.70 0.43 -0.03", "O 77 (In3Ga) 3.82 0.03 0.12", "O 169 (In2Ga2, was InGa2) 3.89 0.12 -0.16", "O 76 (In3Ga) 3.94 0.31 0.09", "O 139 (In4) 3.97 -0.28 0.04", "O 121 (In3Ga) 3.99 0.13 0.12"]}, "initial-state_shifts_in_r²SCAN_of_the_cell's_107_O_other_than_a_hydroxyl's": {"mean_change_from_the_perfect_film_of_the_14_within_4_Å_eV": 0.04, "greatest_eV": {"here": 0.91, "at_the_same_sites_in_the_perfect_film": 0.94}, "number_over_+0.8_eV": {"here": 2, "at_the_same_sites_in_the_perfect_film": 2}}, "rough_addition_to_the_shifts_beside_the_defect_if_it_were_alone,_with_no_background_or_free_carriers,_as_a_point_charge_in_the_film's_calculated_static_permittivity_eV": 0.17, "mean_seconds_for_one_hole_on_16_vCPUs,_with_the_last_two_starting_from_r²SCAN's_orbitals": {"the start in PBEsol": 334, "r²SCAN": 506, "LAK": 846, "HSE06": 2967}, "run_times": ["r²SCAN ground state, with core levels and field gradients, in VASP, 2 runs (180 to 181 atoms): 626 to 654 s each on 16 vCPUs (AMD EPYC, Intel Xeon).", "single points with a core hole in r²SCAN, then LAK, then HSE06, in VASP, 2 runs (181 atoms): 4,362 to 4,949 s each on 16 vCPUs (AMD EPYC).", "LAK ground state, with core levels and field gradients, in VASP (181 atoms): 892 s on 16 vCPUs (AMD EPYC).", "HSE06 ground state, with core levels and field gradients, in VASP (181 atoms): 3,005 s on 16 vCPUs (Intel Xeon)."]}